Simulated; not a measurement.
{"property": "hyperfine couplings of a paramagnetic defect, as ESR and ENDOR would see them", "host": "bixbyite Y₂O₃", "formula": "Y2O3", "defect": "Cl on a site of O", "symbol": "Cl_O", "charge": 0, "spin_S": "1/2", "method": "Every coupling is calculated by DFT, and not measured, in the plane-wave PAW program VASP 6.6.1 (a patched build), with the tensors as in Szász, Hornos, Marsman and Gali (Phys. Rev. B 88, 075202). Each is under its method's name: the screened hybrid HSE06; DD-PBE0, an unscreened hybrid with a share of 1/ε∞ = 0.267 of exact exchange (with ε∞ from r²SCAN in our DFT code); the meta-GGA r²SCAN; or the GGA PBEsol. With less exact exchange a trapped carrier tends to spread further. The cell has 160 sites, on r²SCAN's lattice from our DFT code, with the Γ point alone, a cutoff of 400 eV and the PAW files Cl_GW, O and Y_sv. The starting structure and the spin came from an earlier search over sites, shapes and spins, in r²SCAN and HSE06 in our DFT code. HSE06 relaxed it at that spin, aiming at forces under 0.05 eV/Å. Each method was then made self-consistent at that one structure and spin, from HSE06's orbitals. The contact term includes VASP's perturbative term for the core's polarisation at O, which VASP finds with a GGA's potential in every method. It leaves out the frozen core's polarisation at Cl and Y. The calculation is scalar-relativistic, with no spin–orbit coupling, and so has no g shift and no orbital term. It has no vibrations either. Nuclear spins, moments and abundances are from EasySpin's table, after Stone (IAEA INDC(NDS)-0658 and 0650).", "lab_check": "Couplings of a host's own d metal, or of a guest like it, with spin in its d shell are hardly checked, and may be as poor as those of other transition metals. For transition-metal guests' own nuclei, the method missed its check against 28 measured couplings: HSE06's median error in a coupling's size was 39%, with 8 within 30%. DD-PBE0's was 39%, r²SCAN's 51% and PBEsol's 48%. Even the 16 d³ and d⁵ ions of V to Fe, which have little orbital moment, were all too small in size in HSE06, by 30 to 57%. The 5 d⁷ and d⁸ ions of Co, Ni and Cu, whose orbital term is left out, were all too large, by 15 to 216%. For nuclei other than transition-metal guests' own, the method passed its check against 73 measured couplings of 45 centres: HSE06's median error in a coupling's size was 7%, with 65 within 30%. DD-PBE0's was 7%, r²SCAN's 10% and PBEsol's 19%. HSE06's median error in 16 measured quadrupole couplings' sizes was 8%, and 58 of 71 centres had the point group of their source's model. Signs weren't checked, and many of the measured values were read from abstracts or from others' tables. Another 8 measured centres have no finished calculation.", "known_error": "In tests in HSE06 on a few centres, the largest coupling of the atom with the most spin changed by up to 7% in a cell twice as large (5 centres, in SiC, AlN, Si₃N₄ and HfO₂), by up to 3% with a higher cutoff and finer grids (9 centres), and by under 1% when relaxed further (10). In the first two of those tests, weaker couplings changed by up to 11% and 6%. All of those were at the Γ point. For five more centres in smaller cells of InGaZnO₄, In₂O₃ and ZnO, three of them at a mean-value point, the higher cutoff and finer grids changed none by over 4%. In narrower gaps the spin reaches further, and the errors are larger: for Se⁺ in Si, in PBEsol, 512 sites on a mesh changed the nearest Si's coupling by about 20%, and a weaker one by over a factor of two. Each PAW file was tested on a few small radicals or free ions, against all-electron X2C in PySCF in the same functional, with the coupling's operator by our own code. Each isotope below has VASP's error in a for the worst test with s-like spin, and for the worst with pure p or d spin, whose a comes from polarisation alone, where there was such a test. Those errors are percentages of the all-electron HSE06 value, and a positive one lies on the side away from zero. With p or d spin, much of r²SCAN's and PBEsol's difference from HSE06 in a is this error in the core's treatment, so b and the atoms' spins compare the functionals more fairly. The field gradients weren't tested in that way. Quadrupole couplings of B, Zn, Ga, Ge and In may be somewhat off. Searching 61 defects again, with three times the random moves, found a lower state at 7 of their 183 stable charges (4%).", "definitions": "Couplings are for H = S·A·I, with the state's whole spin S, and include the sign of the isotope's magnetic moment. The isotropic part a is the contact term. The axial part b is half of the dipolar principal value of largest size, so an axial tensor has a + 2b along its axis and a − b across it. At g = 2, 28.0 MHz splits a line by 1 mT. Vzz is the electric field gradient's principal value of largest size, and η is |Vxx − Vyy|/|Vzz|. In the methods other than HSE06, b and Vzz are from the principal values whose axes lie nearest to HSE06's. An atom's spin is the net spin, in electrons, of all the space that is nearer to it than to any other atom, so a vacancy's is shared among its neighbours. The parts by angular momentum are those within its PAW sphere, which misses much of a diffuse orbital and can take in some of a neighbour's. Places are in Å from the defect's middle. They and the axes are in the Cartesian frame of the primitive cell below. A small v is a vacancy.", "notes": ["Spin lies in the d shell of Y. Except in high-spin d⁵ and octahedral d³, the missing orbital term can change its couplings by up to a factor of three, or even their sign."], "structure_in_HSE06": {"in_words": "One Cl lies 0.34 Å from a 4-fold site of O, with 4 Y at 2.53 to 2.75 Å and 6 O at 2.89 to 3.18 Å.", "atoms_as_element_x_y_z_spin": ["Cl 0.00 0.00 0.00 0.01", "Y -1.07 1.02 2.05 0.00", "Y -0.93 -1.98 -1.44 0.00", "Y 2.03 0.69 -1.54 0.27", "Y 1.45 -1.82 1.46 0.00", "O -2.01 2.06 0.26 0.00", "O 0.52 -0.75 -2.77 0.00", "O 0.55 -0.38 2.99 0.00", "O 2.99 -0.72 0.20 0.00", "O 0.50 2.14 -2.27 0.05", "O 0.59 -3.12 -0.19 0.00"]}, "spin_on_all_atoms_by_element": {"HSE06": {"Cl": 0.01, "O": 0.34, "Y": 0.65}, "DD-PBE0": {"Cl": 0.01, "O": 0.34, "Y": 0.65}, "r²SCAN": {"Cl": 0.01, "O": 0.34, "Y": 0.65}, "PBEsol": {"Cl": 0.01, "O": 0.35, "Y": 0.64}}, "isotopes": {"³⁵Cl": {"I": "3/2", "γ/2π_MHz/T": 4.177, "Q_barn": -0.0817, "natural_abundance_percent": 75.78, "tests_on_radicals": {"with s-like spin": {"all_electron_a_in_HSE06_MHz": 75.1, "VASP's_error_percent": {"HSE06": 2, "r²SCAN": -10, "PBEsol": 9}}, "with pure p spin": {"all_electron_a_in_HSE06_MHz": -17.0, "VASP's_error_percent": {"HSE06": -28, "r²SCAN": 82, "PBEsol": -97}}, "VASP's_error_in_b_in_HSE06_percent": 0}}, "⁸⁹Y": {"I": "1/2", "γ/2π_MHz/T": -2.095, "natural_abundance_percent": 100.0, "tests_on_radicals": {"with pure d spin": "none", "with s-like spin": {"all_electron_a_in_HSE06_MHz": -782, "VASP's_error_percent": {"HSE06": 3, "r²SCAN": 4, "PBEsol": 3}}, "VASP's_error_in_b_in_HSE06_percent": 8}}, "¹⁷O": {"I": "5/2", "γ/2π_MHz/T": -5.774, "Q_barn": -0.0256, "natural_abundance_percent": 0.038, "tests_on_radicals": {"with s-like spin": {"all_electron_a_in_HSE06_MHz": -275, "VASP's_error_percent": {"HSE06": 3, "r²SCAN": 15, "PBEsol": 6}}, "with pure p spin": {"all_electron_a_in_HSE06_MHz": -58.8, "VASP's_error_percent": {"HSE06": 5, "r²SCAN": 69, "PBEsol": 19}}, "VASP's_error_in_b_in_HSE06_percent": 2}}}, "about_the_shells": "No symmetry was imposed on the runs. The approximate point group has those of the crystal's operations that keep the nearby atoms within 0.07 Å (0.2 Å in a flexible network, if its bonds match), and the main spins and their couplings within 15%, in HSE06 or on a mesh if one was run. Spins and tensors are averaged over it, since the supercell and its k-point often have less symmetry than the defect. Where they split like nuclei by more than that, the group found is too low. A shell is the nuclei of one element that lie about as far from the defect's middle and whose principal values match within about 5% of the largest, by symmetry or by chance. Its values are their mean, and its place, neighbours and axis are those of one of them. Only the defect's own atoms, those with the most spin and the most strongly coupled are given, and none that lies nearly as close to the defect's image in the next cell. The values are for one frozen structure, whose spin can be gathered on fewer atoms than ESR finds. A real centre that hops or tunnels between like distortions shows their average, and one on another of the host's sites may differ.", "approximate_point_group": "C1", "shells": [{"nucleus": "³⁵Cl", "count": 1, "role": "the defect's own", "place_Å": "0.00 0.00 0.00", "from_the_nearest_atom_with_the_most_spin_Å": 2.64, "neighbours": "4 Y at 2.53 to 2.75 Å and 1 O at 2.89 Å", "spin_on_each_atom": {"HSE06": 0.008, "DD-PBE0": 0.008, "r²SCAN": 0.009, "PBEsol": 0.01}, "spin_in_its_sphere_in_HSE06": {"s": 0.001, "p": 0.002, "d": 0.001}, "isotropic_a_MHz": {"HSE06": 11.0, "DD-PBE0": 10.8, "r²SCAN": 11.3, "PBEsol": 13.8}, "axial_b_MHz": {"HSE06": 0.57, "DD-PBE0": 0.58, "r²SCAN": 0.59, "PBEsol": 0.55}, "principal_values_in_HSE06_MHz": [12.1, 10.4, 10.4], "axis_of_b_in_HSE06": "0.81 0.05 -0.59", "quadrupole_coupling_eQVzz/h_MHz": {"HSE06": -5.41, "DD-PBE0": -5.44, "r²SCAN": -5.87, "PBEsol": -5.51}, "η_in_HSE06": 0.61}, {"nucleus": "⁸⁹Y", "count": 1, "role": "the one with the most spin in HSE06", "place_Å": "2.03 0.69 -1.54", "neighbours": "5 O at 2.18 to 2.44 Å and 1 Cl at 2.64 Å", "spin_on_each_atom": {"HSE06": 0.269, "DD-PBE0": 0.269, "r²SCAN": 0.265, "PBEsol": 0.245}, "spin_in_its_sphere_in_HSE06": {"s": 0.019, "p": 0.04, "d": 0.132, "f": 0.004}, "isotropic_a_MHz": {"HSE06": -88.3, "DD-PBE0": -88.8, "r²SCAN": -83.0, "PBEsol": -85.3}, "axial_b_MHz": {"HSE06": -4.84, "DD-PBE0": -4.95, "r²SCAN": -4.9, "PBEsol": -4.5}, "principal_values_in_HSE06_MHz": [-98.0, -84.5, -82.4], "axis_of_b_in_HSE06": "-0.46 -0.55 0.70"}, {"nucleus": "⁸⁹Y", "count": 1, "place_Å": "4.32 0.95 -4.22", "from_the_nearest_atom_with_the_most_spin_Å": 3.54, "neighbours": "6 O at 2.23 to 2.37 Å", "spin_on_each_atom": {"HSE06": 0.14, "DD-PBE0": 0.14, "r²SCAN": 0.137, "PBEsol": 0.132}, "spin_in_its_sphere_in_HSE06": {"s": 0.006, "p": 0.023, "d": 0.068, "f": 0.004}, "isotropic_a_MHz": {"HSE06": -25.2, "DD-PBE0": -25.5, "r²SCAN": -22.4, "PBEsol": -26.2}, "axial_b_MHz": {"HSE06": -3.18, "DD-PBE0": -3.24, "r²SCAN": -3.36, "PBEsol": -2.95}, "principal_values_in_HSE06_MHz": [-31.6, -22.7, -21.5], "axis_of_b_in_HSE06": "0.72 -0.46 -0.52"}, {"nucleus": "⁸⁹Y", "count": 1, "place_Å": "4.33 3.48 -1.30", "from_the_nearest_atom_with_the_most_spin_Å": 3.62, "neighbours": "6 O at 2.27 to 2.34 Å", "spin_on_each_atom": {"HSE06": 0.108, "DD-PBE0": 0.107, "r²SCAN": 0.108, "PBEsol": 0.11}, "spin_in_its_sphere_in_HSE06": {"s": 0.006, "p": 0.012, "d": 0.057, "f": 0.003}, "isotropic_a_MHz": {"HSE06": -23.0, "DD-PBE0": -23.0, "r²SCAN": -20.6, "PBEsol": -28.2}, "axial_b_MHz": {"HSE06": -1.38, "DD-PBE0": -1.41, "r²SCAN": -1.33, "PBEsol": -1.32}, "principal_values_in_HSE06_MHz": [-25.8, -21.7, -21.6], "axis_of_b_in_HSE06": "0.58 0.60 0.55"}, {"nucleus": "¹⁷O", "count": 1, "place_Å": "2.99 2.54 -5.17", "from_the_nearest_atom_with_the_most_spin_Å": 4.18, "neighbours": "4 Y at 2.21 to 2.28 Å", "spin_on_each_atom": {"HSE06": 0.067, "DD-PBE0": 0.068, "r²SCAN": 0.066, "PBEsol": 0.061}, "spin_in_its_sphere_in_HSE06": {"s": 0.002, "p": 0.015}, "isotropic_a_MHz": {"HSE06": -14.5, "DD-PBE0": -14.9, "r²SCAN": -16.7, "PBEsol": -12.1}, "core's_part_of_a_in_HSE06_MHz": 2.43, "axial_b_MHz": {"HSE06": -3.7, "DD-PBE0": -3.8, "r²SCAN": -4.13, "PBEsol": -3.21}, "principal_values_in_HSE06_MHz": [-21.9, -10.9, -10.6], "axis_of_b_in_HSE06": "-0.21 -0.30 0.93", "quadrupole_coupling_eQVzz/h_MHz": {"HSE06": -0.92, "DD-PBE0": -0.92, "r²SCAN": -0.97, "PBEsol": -0.91}, "η_in_HSE06": 0.85}, {"nucleus": "⁸⁹Y", "count": 1, "place_Å": "1.43 3.46 -3.84", "from_the_nearest_atom_with_the_most_spin_Å": 3.65, "neighbours": "6 O at 2.24 to 2.38 Å", "spin_on_each_atom": {"HSE06": 0.112, "DD-PBE0": 0.112, "r²SCAN": 0.109, "PBEsol": 0.106}, "spin_in_its_sphere_in_HSE06": {"s": 0.004, "p": 0.018, "d": 0.052, "f": 0.004}, "isotropic_a_MHz": {"HSE06": -15.8, "DD-PBE0": -16.0, "r²SCAN": -12.9, "PBEsol": -17.2}, "axial_b_MHz": {"HSE06": -2.49, "DD-PBE0": -2.53, "r²SCAN": -2.62, "PBEsol": -2.31}, "principal_values_in_HSE06_MHz": [-20.8, -13.8, -12.8], "axis_of_b_in_HSE06": "-0.52 0.70 -0.49"}, {"nucleus": "¹⁷O", "count": 1, "place_Å": "5.50 2.03 -2.62", "from_the_nearest_atom_with_the_most_spin_Å": 3.87, "neighbours": "4 Y at 2.23 to 2.29 Å", "spin_on_each_atom": {"HSE06": 0.05, "DD-PBE0": 0.05, "r²SCAN": 0.049, "PBEsol": 0.046}, "spin_in_its_sphere_in_HSE06": {"s": 0.002, "p": 0.01}, "isotropic_a_MHz": {"HSE06": -13.5, "DD-PBE0": -13.8, "r²SCAN": -15.2, "PBEsol": -12.4}, "core's_part_of_a_in_HSE06_MHz": 1.65, "axial_b_MHz": {"HSE06": -2.58, "DD-PBE0": -2.65, "r²SCAN": -2.99, "PBEsol": -2.13}, "principal_values_in_HSE06_MHz": [-18.6, -11.0, -10.8], "axis_of_b_in_HSE06": "1.00 0.07 -0.03", "quadrupole_coupling_eQVzz/h_MHz": {"HSE06": -0.58, "DD-PBE0": -0.59, "r²SCAN": -0.64, "PBEsol": -0.55}, "η_in_HSE06": 0.41}, {"nucleus": "¹⁷O", "count": 1, "place_Å": "2.99 4.64 -2.74", "from_the_nearest_atom_with_the_most_spin_Å": 4.24, "neighbours": "4 Y at 2.22 to 2.30 Å", "spin_on_each_atom": {"HSE06": 0.042, "DD-PBE0": 0.043, "r²SCAN": 0.042, "PBEsol": 0.039}, "spin_in_its_sphere_in_HSE06": {"s": 0.001, "p": 0.008}, "isotropic_a_MHz": {"HSE06": -10.9, "DD-PBE0": -11.2, "r²SCAN": -12.4, "PBEsol": -10.2}, "core's_part_of_a_in_HSE06_MHz": 1.32, "axial_b_MHz": {"HSE06": -2.13, "DD-PBE0": -2.19, "r²SCAN": -2.51, "PBEsol": -1.74}, "principal_values_in_HSE06_MHz": [-15.2, -8.88, -8.76], "axis_of_b_in_HSE06": "0.05 1.00 -0.01", "quadrupole_coupling_eQVzz/h_MHz": {"HSE06": -0.65, "DD-PBE0": -0.66, "r²SCAN": -0.72, "PBEsol": -0.62}, "η_in_HSE06": 0.33}], "agreement_between_methods": {"about": "Each is against HSE06. The overlap is 1 − Σ|s − s′|/Σ(|s| + |s′|) over all atoms, and is 1 where their spins are the same. The counts and the mean are over the shells above that have a principal value of 5 MHz or more in HSE06, and the mean is of the changes' sizes, in the principal value whose axis lies nearest to that of HSE06's largest. DD-PBE0 has nearly HSE06's share of exact exchange in this host, so their agreement is little test.", "DD-PBE0": {"overlap_of_the_atoms'_spins": 1.0, "shells_with_the_same_sign_of_a": "8 of 8", "same_strongest_shell": true, "mean_change_in_the_largest_principal_value_percent": 2}, "r²SCAN": {"overlap_of_the_atoms'_spins": 0.99, "shells_with_the_same_sign_of_a": "8 of 8", "same_strongest_shell": true, "mean_change_in_the_largest_principal_value_percent": 10}, "PBEsol": {"overlap_of_the_atoms'_spins": 0.94, "shells_with_the_same_sign_of_a": "8 of 8", "same_strongest_shell": true, "mean_change_in_the_largest_principal_value_percent": 11}}, "host_crystal": {"space_group": "Ia-3", "primitive_cell_Å": ["5.3045 5.3045 5.3045", "5.3045 -5.3045 -5.3045", "-5.3045 5.3045 -5.3045"], "supercell_matrix": [[-1, 1, 0], [0, -1, 1], [1, 2, 1]], "nearest_image_Å": 15}, "run_times": ["a rough start in PBEsol or PBEsol+U, an HSE06 relaxation, and the couplings in HSE06 and then in the three other methods, in VASP (160 atoms): 5,578 s on 32 vCPUs (AMD EPYC)."]}